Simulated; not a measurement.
{"formula": "K7CaLu2B15O30", "space_group": "R32", "property": "orbital make-up of the electronic states", "method": {"name": "r²SCAN, with Löwdin's projections of the states", "program": "our DFT code", "known_error": "In our tests on 61 crystals, our DFT code and VASP agreed within 0.05 eV on a centre and 1 point on a share nine times in ten, but another choice of orbitals often changes a share by 10 to 60% of itself, and typically moves a centre by 0.1 eV, or by 0.3 for an early metal's d and 0.7 for a metal's p."}, "notes": ["Our DFT code projects the states on free atoms' orbitals, made orthogonal by Löwdin's method, and our own script averages over energy, so counts and shares are approximate.", "A shell's centre is the mean energy of the middle 80% of its filled states, over all its element's atoms, and its marks are the means around their 10% and 90% points. Its count includes its share of the bonds, so a formally empty shell has one too.", "What a shell has below the lowest energy that is counted, as in the 2s bands of N, O and F, is left out, so its count can be short.", "Energies are from the valence-band top, and states are counted down to −12 eV, or −17 for K 3p. A shell may have gaps between its marks, so its centre is a mean and needn't be a level. Weight in a distant band can pull a mark far out, and the centre too.", "The shares of the highest filled and the lowest empty state are means over any states that are degenerate with them. Those within 0.3 eV can differ, since a flatter band nearby can outweigh that state.", "The empty d shell of Ca is projected on for the shares, and not for the counts.", "The d shells of Ca and Lu are wide enough to take in part of the neighbours' states, so their weight in the filled states can be too high.", "r²SCAN puts Lu's filled 4f levels too high, so their centre is too shallow, and their share of the highest filled states can be too high.", "These states are calculated without spin–orbit coupling, which would split Lu 4f.", "The remaining notes are on the crystal's structure and ground state.", "The gap in r²SCAN is typically 20 to 30% too narrow, by our tests."], "caution": "Some of these results are doubtful; see the notes after them.", "structure": {"cell": {"a": 13.16, "c": 14.889}, "sites": [["K", "3a", 0, 0, 0], ["K", "9d", 0.4896, 0, 0], ["K", "9e", 0.4627, 0, 0.5], ["Ca", "3b", 0, 0, 0.5], ["Lu", "6c", 0, 0, 0.2796], ["B", "9d", 0.7493, 0, 0], ["B", "18f", 0.0806, 0.5541, 0.2754], ["B", "18f", 0.0958, 0.8699, 0.1384], ["O", "18f", 0.0026, 0.8164, 0.08], ["O", "18f", 0.0074, 0.484, 0.2055], ["O", "18f", 0.0343, 0.5964, 0.3386], ["O", "18f", 0.0522, 0.142, 0.6139], ["O", "18f", 0.0582, 0.1602, 0.2041]], "relaxed_in": "r²SCAN", "starting_structure": "a measured one from the Crystallography Open Database"}, "values": {"filled_shells": {"K 3p": {"electrons_per_atom": 6.0, "centre_eV": -11.46, "lower_mark_eV": -11.6, "upper_mark_eV": -11.3}, "Lu 5d": {"electrons_per_atom": 1.2, "centre_eV": -2.75, "lower_mark_eV": -5.1, "upper_mark_eV": -0.9}, "Lu 4f": {"electrons_per_atom": 14.0, "centre_eV": -1.09, "lower_mark_eV": -1.4, "upper_mark_eV": -0.5}, "B 2p": {"electrons_per_atom": 1.1, "centre_eV": -4.68, "lower_mark_eV": -7.1, "upper_mark_eV": -2.2}, "O 2p": {"electrons_per_atom": 5.0, "centre_eV": -2.66, "lower_mark_eV": -6.7, "upper_mark_eV": -0.5}}, "shares_within_0.3_eV_of_the_valence_band_top_percent": {"O 2p": 79, "Lu 4f": 17, "B 2p": 1, "the rest": 3}, "shares_within_0.3_eV_of_the_conduction_band_bottom_percent": {"O 2p": 2, "B 2p": 2, "Ca 3d": 1, "the rest": 94}, "shares_of_the_highest_filled_state_percent": {"O 2p": 81, "Lu 4f": 16, "B 2p": 1, "the rest": 2}, "shares_of_the_lowest_empty_state_percent": {"B 2p": 1, "Ca 3d": 1, "O 2p": 1, "the rest": 96}}, "ground_state": {"method": "r²SCAN", "program": "our DFT code", "energy_above_hull_meV_per_atom": 0, "magnetic_order": "none"}, "notes_on_the_results": {"notes": ["The highest energy at which K 3p holds most of the states is −11.26 eV, and the next band begins 2.80 eV above that.", "The rest of the states lies in shells that aren't named, such as most elements' outer s, or in no orbital, as between the atoms. At the conduction-band bottom it is so large that the named shells are a poor description. Most metals' empty p shells aren't projected on, so their neighbours' counts and shares take in part of that weight."]}, "run_times": {"this_property": ["Our DFT code, r²SCAN single point with density of states, 2 runs (55 atoms, 3×3×3 k-mesh, 6×6×6 k-mesh for the density of states): 2.8 to 3.1 min each on 16 vCPUs (AMD EPYC).", "Of these, the runs added for the analysis of the shells (methods run: r²SCAN) used 50 vCPU-minutes.", "Of these, the runs added for the analysis of the band edges (methods run: r²SCAN) used 45 vCPU-minutes.", "A calculation may also rest on runs that weren't added for it."]}}